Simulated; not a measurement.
{"material": "3 layers of WSe₂, stacked as AbA BcB AbA", "series": ["3 layers of WSe₂: the stacking changes", "WSe₂ in alternating (ABA) stacking: the number of layers changes"], "method": "Plane-wave PAW DFT in VASP, with static nuclei and a dipole correction, for a free-standing stack. It's relaxed in r²SCAN+rVV10 at 380 eV and 12×12 k-points, and again in each of rev-vdW-DF2, optB86b-vdW and LDA, on that method's own lattice. The lattice is the lone layer's. HSE06-D3(BJ) gives single points on the r²SCAN+rVV10 structures, at 350 eV and 9×9 k-points. Levels are generalised Kohn–Sham ones, on the mesh and the lines of symmetry, or for HSE06 on its mesh and at the main method's edges and valleys. Spin–orbit coupling is left out unless it's named, and starts with spin were tried in r²SCAN+rVV10. Each layer's type of structure is assumed, and it may never have been made in that form. The stacking is chosen, and keeps its threefold symmetry. It needn't be the lowest. The FFT grids are set by hand, so that compared runs share them, and VASP warns wherever one is under its accurate size.", "definitions": "A stacking's letters are its planes' sites from the bottom, with capitals for the anions and a space between layers. Two layers are parallel if the sites run the same way from the first plane of each to its second. The binding energy is against the layers alone on the same lattice, per area of one interface, and a spacing is between the facing planes of atoms. The potential's step is the electrostatic potential in the vacuum above less that below, and so is positive where the dipole points up. An electron's vacuum level is that much higher below than above. The polarisation is the dipole per area, which is ε₀ times the step. The moved electrons are those that cross the middle of a gap as the layers are put together.", "known_errors": ["Against measurements, r²SCAN+rVV10's mean absolute error, as a share of their mean, is 16% for the steps of BN's and four dichalcogenides' parallel stacks of 2 to 6 layers (chiefly Wang et al., arXiv:2108.07659, and Cao et al., arXiv:2407.20303; 14 values, mostly too low; 18% in changes between like cases, with 13 of 16 the right way; mark met); 0.3% for hexagonal layers' lattice constants, against their bulk crystals' (11 values, mostly too high; 2.2% in changes between like cases, with 53 of 53 the right way; mark met); 1.6% for the distances between layers' middles, against their bulk crystals' (13 values, mostly too high; 3.4% in changes between like cases, with 67 of 67 the right way; mark met). The marks are our own, and were set beforehand.", "r²SCAN+rVV10's steps are 10% off measured ones in bilayers and 20% in thicker stacks, for BN and dichalcogenides. It puts MoS₂'s above those of WS₂, MoSe₂ and WSe₂, where the one study of all four puts it lowest.", "The LDA has no long-range dispersion. Its binding energies in an early sample of bilayers differ from r²SCAN+rVV10's by 34% (144 cases, mostly below, and 50% at worst).", "Band edges and gaps weren't checked against measurements. These methods' gaps, HSE06's included, are usually under a free layer's quasiparticle gap."], "layers": [{"layer": "WSe₂", "structure": "trigonal prismatic (H)", "r²SCAN+rVV10": {"own_lattice_constant_A": 3.303, "strain_percent": 0.0, "size_of_its_own_step_V": 0.0}}], "each_layer_against_the_one_below": ["parallel", "parallel"], "lattice_constant_A": {"r²SCAN+rVV10": 3.303, "rev-vdW-DF2": 3.299, "optB86b-vdW": 3.297, "LDA": 3.252}, "binding_energy_meV_per_A2": {"r²SCAN+rVV10": 21.64, "LDA": 12.5}, "spacings_from_the_bottom_A": {"r²SCAN+rVV10": [3.281, 3.281], "rev-vdW-DF2": [3.183, 3.183], "optB86b-vdW": [3.196, 3.196], "LDA": [3.08, 3.08]}, "potential's_step_mV": {"r²SCAN+rVV10": 0.0, "rev-vdW-DF2": 0.0, "optB86b-vdW": 0.0, "LDA": 0.0, "HSE06-D3(BJ)": 0.0}, "methods_agree_on_its_sign": "too small to tell", "polarisation_pC_per_m": {"r²SCAN+rVV10": 0.0, "rev-vdW-DF2": 0.0, "optB86b-vdW": 0.0, "LDA": 0.0, "HSE06-D3(BJ)": 0.0}, "rise_of_the_mean_potential_at_the_atoms_from_each_layer_to_the_next_mV": {"r²SCAN+rVV10": [-38.6, 38.6], "rev-vdW-DF2": [-40.8, 40.8], "rev-vdW-DF2 with spin–orbit coupling": [-40.3, 40.3], "optB86b-vdW": [-39.3, 39.3], "LDA": [-49.0, 49.0], "HSE06": [-35.8, 35.8]}, "electrons_moved_up_across_each_gap_1e12_per_cm2": {"r²SCAN+rVV10": [1.34, -1.34]}, "gap_eV": {"r²SCAN+rVV10": 1.374, "rev-vdW-DF2": 1.172, "rev-vdW-DF2 with spin–orbit coupling": 1.006, "optB86b-vdW": 1.197, "LDA": 1.102, "HSE06": 1.774}, "valence_and_conduction_edges_against_the_vacuum_above_eV": {"r²SCAN+rVV10": [-5.096, -3.722], "rev-vdW-DF2": [-5.101, -3.929], "rev-vdW-DF2 with spin–orbit coupling": [-5.036, -4.03], "optB86b-vdW": [-5.067, -3.87], "LDA": [-5.074, -3.972], "HSE06": [-5.278, -3.504]}, "their_places": {"r²SCAN+rVV10": ["Γ, with 20%, 60% and 20% on the layers from the bottom", "0.53 of the way from Γ to K, with 29%, 41% and 29% on the layers from the bottom"], "rev-vdW-DF2 with spin–orbit coupling": ["K, with 1%, 98% and 1% on the layers from the bottom", "0.56 of the way from Γ to K, with 30%, 40% and 30% on the layers from the bottom"], "HSE06": ["Γ, with 20%, 60% and 20% on the layers from the bottom", "0.53 of the way from Γ to K, with 29%, 42% and 29% on the layers from the bottom"]}, "r²SCAN+rVV10_structure": {"cell_A": [[2.8606, -1.6516, 0.0], [2.8606, 1.6516, 0.0], [0.0, 0.0, 31.0]], "fractional_positions": {"Se": "0.0000 0.0000 0.2328; 0.0000 0.0000 0.3404; 0.3333 0.3333 0.4462; 0.3333 0.3333 0.5538; 0.0000 0.0000 0.6596; 0.0000 0.0000 0.7672", "W": "0.3333 0.3333 0.2865; 0.6667 0.6667 0.5000; 0.3333 0.3333 0.7135"}}, "run_times": ["r²SCAN+rVV10 relaxation in VASP, 3 runs (3 atoms): 64 to 112 s each on 8 vCPUs (AMD EPYC).", "r²SCAN+rVV10 relaxation in VASP (9 atoms): 222 s on 16 vCPUs (Intel Xeon).", "r²SCAN+rVV10 single point and bands in VASP (9 atoms): 218 s on 16 vCPUs (AMD EPYC).", "rev-vdW-DF2 relaxation in VASP, 3 runs (3 to 9 atoms): 59 to 271 s each on 8 vCPUs (AMD EPYC).", "rev-vdW-DF2 single point and bands in VASP (9 atoms): 91 s on 16 vCPUs (AMD EPYC).", "rev-vdW-DF2 single point and bands with spin–orbit coupling in VASP (9 atoms): 298 s on 32 vCPUs (AMD EPYC).", "optB86b-vdW relaxation in VASP, 3 runs (3 to 9 atoms): 62 to 311 s each on 8 vCPUs (AMD EPYC, Intel Xeon).", "optB86b-vdW single point and bands in VASP (9 atoms): 111 s on 16 vCPUs (AMD EPYC).", "LDA relaxation in VASP, 3 runs (3 to 9 atoms): 25 to 269 s each on 8 vCPUs (AMD EPYC).", "LDA single point and bands in VASP (9 atoms): 93 s on 16 vCPUs (AMD EPYC).", "r²SCAN+rVV10 single points with spin in VASP (9 atoms): 683 s on 16 vCPUs (AMD EPYC).", "r²SCAN+rVV10 single points of the layers, together and alone, in VASP (9 atoms): 286 s on 16 vCPUs (AMD EPYC).", "HSE06-D3(BJ) single point in VASP (9 atoms): 1,775 s on 32 vCPUs (Intel Xeon)."]}